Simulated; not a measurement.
{"series": "Guests put into the same voids of amorphous Ta₅₀Si₂₀N₃₀, in which only the guest changes", "guest": "V", "host": "amorphous Ta₅₀Si₂₀N₃₀", "what": "One extra V atom, put in turn into each cell's roomiest void and the roomiest that lies 4.5 Å or more from that, and the lowest way that was found out of the place in which it comes to rest. That can be the site of a host atom, which it has pushed away. These are single hops, often uphill or with neighbours moving too, and not a path across the film.", "method": "Plane-wave PAW DFT in our DFT code, in neutral cells at the host's own lattice, with a Gaussian smearing of 0.1 eV and no vibrational terms. r²SCAN relaxed the atoms to about 0.025 eV/Å, and ran climbing-image elastic bands to 0.06, at the one k-point (¼, ¼, ¼) and without the program's default test that a top has only one unstable direction. Its energies are single points with a search for lower electronic states, on a shifted 2×2×2 mesh, with a smooth cutoff centred on 510 eV, and are extrapolated to no smearing. PBEsol and RPBE have the same structures, scaled to the host's volume in that functional, with no relaxation or search of their own, so a very low barrier can come out negative. They start from r²SCAN's state, or for a foreign guest from V to Ni afresh, with a moment on it.", "search": "The learned potential PET-MAD-S 1.6 let the guest fall, up to six times, to any lower state that it found within 2 Å or behind a barrier under 0.3 eV. It then pulled it in up to 16 directions until it rested in a well 2 Å or more away, and relaxed up to six of those paths. r²SCAN ran up to four of the lowest. From r²SCAN's start, another learned potential then made bands to up to 32 points around the guest, and r²SCAN ran up to three of the lowest. Where r²SCAN met a lower start, both searches proposed again from there, for up to six rounds in all. r²SCAN's lowest band from the last start that moves the guest 1.8 Å or more is given, with any that ends in a well preferred. In 3 of the voids a like guest's result pointed to a much lower path or site, so its path, or its whole structure with this guest in its place, was tried too, with more rounds from any lower start. ", "definitions": "The solution energy is the cell's with the guest, less the host's and that of an atom of the guest's element. Where the host relaxed to a lower state once the guest was taken out, that state is the reference (host_settled_by_eV). The barrier is the path's top over its start, and the top over the element is the sum of those two. Any settling of the glass along the path counts in its top and end. Where the guest's resting place includes the chief moves of a still lower state, which the same cell reached once a guest was taken out in another run, that one is the reference (host_settled_in_another_run_by_eV). An element's reference is its crystal, relaxed in each functional: body-centred cubic V. A rate is (kT/h) exp(−barrier/kT), with that prefactor assumed, for a guest that is already at the start. It ignores the hop back, and so is no rate of diffusion. Neighbours lie within 0.45 Å of the sum of the two covalent radii. Charges and volumes are Bader's, and are null where the program warned of unstable basins at or beside the guest, and for Be, whose charges proved erratic. Moments are Hirshfeld's, and in a host that is otherwise no magnet a small one on the cell alone may be an artefact. atoms_near lists those within 3.6 Å of the guest, by their x, y and z from it in Å. band is at the one k-point, and gives each image's distance of the guest from its start in Å, and its energy in eV. Of the other bands, an unfinished one was usually stopped as too high, so its top is no saddle, and one to no well ends under 0.05 eV below its top. band's_warnings are the program's own codes. estimated_change_at_a_relaxed_volume_eV comes from the pressures and the bulk modulus, and isn't included in any value.", "lab_check": "This missed its check. It rests on three loose measurements of Cu's activation energy, with a mark of 25% on average. The last probably includes the energy of solution, and our mean top over the element is 58% under it. We found no value that we could use for amorphous Ta–N, Ta–Si–N, Ti–Si–N, W–N or a carbide. In 32 scored cases in metallic glasses the same barrier was on average 53% off, and too low in all. So these single hops' barriers and rates shouldn't be taken for those of long-range diffusion. No solution energy was checked.", "known_errors": "Sites differ, so in nitrides and carbides a case's mean solution energy has a standard error of about 0.24 eV (34% of its typical size), and its mean barrier one of 0.23 eV (18%). In other hosts those are 0.16 eV (26%) and 0.18 eV (16%). A missed path leaves a barrier too high, and a missed site leaves a solution energy too high and usually its barrier too low. A settling of the glass that no run exposed counts as binding, and leaves a solution energy too low. The later rounds of the search lowered the first round's top by over 0.1 eV in 161 of 791 voids. In 5% of hops the motion across the top is chiefly the host's, so the barrier of the guest's own step may differ. In 15 cases, a search twice as hard from another seed moved 90 solution energies by a mean of 0.24 eV (31% of their mean size): 22 down and 14 up by over 0.1 eV, and at worst by 2.0. It moved 88 barriers by a mean of 0.29 eV (22% of their mean size): 22 down and 24 up by over 0.1 eV, and at worst by 2.5. It moved those 15 cases' mean barriers by a mean of 0.16 eV (12% of their mean size). Going from the one k-point to the mesh moved 1309 barriers of voids and vacancies by a mean of 0.05 eV (5% of their mean size), and a 3×3×3 mesh then moved 16 voids' barriers by a mean of 0.02 eV (1% of their mean size). VASP's r²SCAN, on the same structures, differed from 23 barriers by a mean of 0.005 eV (0.5% of their mean size). The test of a top's order left 13 voids' barriers unchanged, 12 of them in metallic glasses. Three more, in trial cells of nitrides, gave no comparison, as the repeat found a lower start. No larger cell was tried.", "the_host": {"cells": "3 periodic cells with no surface, chosen from four or five for a low energy and no strong Bragg peak, though so small a cell can be partly ordered or demixed. Learned potentials quenched them from the melt (NEP89, under 1 GPa, at about 9, 30 and 100 K/ps), with springs to keep hot anions from pairing. The learned PET-MAD-S 1.6 annealed each briefly and kept whichever of 750 or more local disturbances, swaps of unlike atoms among them, lowered it, and r²SCAN relaxed it to about zero stress. Such a glass can still settle further, and a deposited film can be more porous, less pure or crystalline.", "atoms_in_a_cell": {"N": 33, "Si": 22, "Ta": 55}, "in_r²SCAN_without_spin": {"density_g_cm3": 12.28, "one_cell's_rough_bulk_modulus_GPa": 220, "states_at_the_Fermi_level_per_eV_and_atom": 0.37, "mean_Bader_charges_e": {"N": -1.72, "Si": -0.85, "Ta": 1.37}}}, "over_the_voids": {"solution_energy_eV": {"count": 6, "r²SCAN's_range": [0.16], "r²SCAN's_standard_error": 0.21, "methods'_agreement_beyond_0.05_eV": {"on_each_member's_sign": {"agree": 5, "disagree": 0, "too_close_to_tell": 1}, "on_each_pair's_order": {"agree": 13, "disagree": 0, "too_close_to_tell": 2}}}, "barrier_eV": {"count": 6, "r²SCAN's_range": [0.65], "r²SCAN's_standard_error": 0.39, "methods'_agreement_beyond_0.05_eV": {"on_each_member's_sign": {"agree": 6, "disagree": 0}, "on_each_pair's_order": {"agree": 14, "disagree": 0, "too_close_to_tell": 1}}}, "top_over_the_element_eV": {"count": 6, "r²SCAN's_range": [0.11], "r²SCAN's_standard_error": 0.28, "methods'_agreement_beyond_0.05_eV": {"on_each_member's_sign": {"agree": 5, "disagree": 1}, "on_each_pair's_order": {"agree": 14, "disagree": 0, "too_close_to_tell": 1}}}}, "voids": [{"cell": 1, "solution_energy_eV": {"r²SCAN": -0.66, "PBEsol": -0.92, "RPBE": -0.68}, "barrier_eV": {"r²SCAN": 1.32, "PBEsol": 1.63, "RPBE": 1.3}, "top_over_the_element_eV": {"r²SCAN": 0.66, "PBEsol": 0.71, "RPBE": 0.62}, "end_over_start_eV": {"r²SCAN": 0.25, "PBEsol": 0.69, "RPBE": 0.48}, "log10_of_the_hop's_rate_per_s": {"100 °C": {"r²SCAN": -4.9, "PBEsol": -9.2, "RPBE": -4.6, "spread": 4.6}, "400 °C": {"r²SCAN": 3.3, "PBEsol": 0.9, "RPBE": 3.4, "spread": 2.5}}, "in_r²SCAN": {"start's_distance_from_the_void_Å": 0.6, "at_the_start": {"neighbours": {"N": {"count": 2, "shortest_Å": 1.98, "mean_Å": 2.04}, "Si": {"count": 4, "shortest_Å": 2.39, "mean_Å": 2.62}, "Ta": {"count": 7, "shortest_Å": 2.66, "mean_Å": 2.98}}, "charge_e": 0.92, "volume_Å³": 10.3, "moment_μB": 0.0, "atoms_near": "N -0.31 1.45 1.30; N -0.76 1.57 -1.15; Si 0.26 -1.29 -2.00; Si -0.70 -2.23 0.79; Ta -0.94 -0.09 2.49; Ta 0.85 2.57 0.10; Si 2.18 0.37 1.67; Si -2.68 -0.82 0.40; Ta -2.01 -0.02 -2.00; Ta -2.27 1.79 0.49; Ta 2.70 -0.07 -1.41; Ta 0.47 1.27 -2.94; N 1.99 2.01 -1.59; Ta 1.53 -2.15 2.15"}, "host_atoms_displaced_over_1_Å_at_the_start": {}, "rise_in_the_cell's_pressure_on_insertion_GPa": 1.22, "estimated_change_at_a_relaxed_volume_eV": {"solution_energy": -0.03, "barrier": -0.03}, "at_the_top": {"neighbours": {"Si": {"count": 5, "shortest_Å": 2.3, "mean_Å": 2.58}, "Ta": {"count": 4, "shortest_Å": 2.62, "mean_Å": 2.97}}, "charge_e": 0.71, "volume_Å³": 12.2, "moment_μB": 1.1, "cell's_moment_μB": 1.3, "moment's_size_in_each_method_μB": {"r²SCAN": 1.1, "PBEsol": 0.0, "RPBE": 0.4}}, "moving_most_across_the_top": "the guest", "at_the_end": {"neighbours": {"Si": {"count": 6, "shortest_Å": 2.3, "mean_Å": 2.48}, "Ta": {"count": 5, "shortest_Å": 2.84, "mean_Å": 3.15}}, "charge_e": 0.76, "volume_Å³": 11.4, "moment_μB": 0.0}, "jump_Å": 2.63, "neighbours_left_behind": 9, "other_atoms_that_moved_over_1_Å": [], "band": [[0.0, 0.0], [0.5, 0.23], [0.8, 0.22], [1.0, 0.75], [1.6, 1.4], [2.0, 1.37], [2.4, 1.09], [2.6, 0.82], [2.6, 0.63], [2.6, 0.59], [2.6, 0.51]], "other_bands'_tops_eV": ["1.42", "1.56 (unfinished)", "3.01 (unfinished)"], "moved_with_spin": true, "rise_in_the_cell's_pressure_from_start_to_top_GPa": 0.51}}, {"cell": 1, "doubts": ["Some of these results are doubtful; see the notes after them."], "solution_energy_eV": {"r²SCAN": -0.52, "PBEsol": -0.55, "RPBE": -0.34}, "barrier_eV": {"r²SCAN": 1.81, "PBEsol": 1.86, "RPBE": 1.63}, "top_over_the_element_eV": {"r²SCAN": 1.29, "PBEsol": 1.3, "RPBE": 1.29}, "end_over_start_eV": {"r²SCAN": 0.46, "PBEsol": 0.5, "RPBE": 0.33}, "log10_of_the_hop's_rate_per_s": {"100 °C": {"r²SCAN": -11.6, "PBEsol": -12.2, "RPBE": -9.1, "spread": 3.1}, "400 °C": {"r²SCAN": -0.4, "PBEsol": -0.8, "RPBE": 1.0, "spread": 1.8}}, "in_r²SCAN": {"start's_distance_from_the_void_Å": 0.3, "at_the_start": {"neighbours": {"N": {"count": 2, "shortest_Å": 2.13, "mean_Å": 2.15}, "Si": {"count": 3, "shortest_Å": 2.41, "mean_Å": 2.61}, "Ta": {"count": 8, "shortest_Å": 2.62, "mean_Å": 2.89}}, "charge_e": 0.73, "volume_Å³": 10.3, "moment_μB": 0.0}, "host_atoms_displaced_over_1_Å_at_the_start": {"Ta": 1}, "rise_in_the_cell's_pressure_on_insertion_GPa": 0.46, "estimated_change_at_a_relaxed_volume_eV": {"solution_energy": 0.0, "barrier": -0.01}, "at_the_top": {"neighbours": {"Si": {"count": 2, "shortest_Å": 2.37, "mean_Å": 2.4}, "Ta": {"count": 8, "shortest_Å": 2.51, "mean_Å": 2.96}}, "charge_e": 0.47, "volume_Å³": 12.4, "moment_μB": 1.1, "cell's_moment_μB": 1.5, "moment's_size_in_each_method_μB": {"r²SCAN": 1.1, "PBEsol": 0.0, "RPBE": 0.0}}, "moving_most_across_the_top": "Si, 2.4 Å from the guest", "at_the_end": {"neighbours": {"Si": {"count": 5, "shortest_Å": 2.49, "mean_Å": 2.64}, "Ta": {"count": 7, "shortest_Å": 2.62, "mean_Å": 3.12}}, "charge_e": 0.77, "volume_Å³": 12.2, "moment_μB": 0.0}, "jump_Å": 3.21, "neighbours_left_behind": 8, "other_atoms_that_moved_over_1_Å": ["Si 3.0", "Si 1.8"], "band": [[0.0, 0.0], [0.0, 0.89], [0.0, 0.15], [0.3, 0.59], [1.0, 1.31], [1.4, 1.02], [1.5, 1.09], [2.0, 1.76], [2.4, 1.49], [2.8, 0.88], [3.2, 0.47]], "other_bands'_tops_eV": ["2.45", "2.71 (unfinished)", "3.45 (unfinished)", "3.91 (unfinished)", "4.22 (unfinished)"], "moved_with_spin": false, "rise_in_the_cell's_pressure_from_start_to_top_GPa": 0.35}, "notes_on_the_results": {"doubts": ["The guest's searched moment is over 1 μB from its moment under the settings in which the atoms were moved."]}}, {"cell": 2, "doubts": ["Some of these results are doubtful; see the notes after them."], "solution_energy_eV": {"r²SCAN": -1.17, "PBEsol": -1.25, "RPBE": -1.0}, "barrier_eV": {"r²SCAN": 2.37, "PBEsol": 2.32, "RPBE": 2.08}, "top_over_the_element_eV": {"r²SCAN": 1.2, "PBEsol": 1.08, "RPBE": 1.08}, "end_over_start_eV": {"r²SCAN": -0.04, "PBEsol": -0.05, "RPBE": -0.09}, "log10_of_the_hop's_rate_per_s": {"100 °C": {"r²SCAN": -19.2, "PBEsol": -18.5, "RPBE": -15.2, "spread": 4.0}, "400 °C": {"r²SCAN": -4.6, "PBEsol": -4.2, "RPBE": -2.4, "spread": 2.2}}, "host_settled_by_eV": {"r²SCAN": 1.43}, "in_r²SCAN": {"start's_distance_from_the_void_Å": 0.6, "at_the_start": {"neighbours": {"N": {"count": 1, "shortest_Å": 2.03, "mean_Å": 2.03}, "Si": {"count": 3, "shortest_Å": 2.35, "mean_Å": 2.65}, "Ta": {"count": 8, "shortest_Å": 2.66, "mean_Å": 2.9}}, "charge_e": 0.62, "volume_Å³": 11.4, "moment_μB": 0.0}, "host_atoms_displaced_over_1_Å_at_the_start": {"N": 4, "Si": 1, "Ta": 2}, "rise_in_the_cell's_pressure_on_insertion_GPa": 0.68, "estimated_change_at_a_relaxed_volume_eV": {"solution_energy": -0.01, "barrier": -0.05}, "at_the_top": {"neighbours": {"N": {"count": 3, "shortest_Å": 2.01, "mean_Å": 2.2}, "Si": {"count": 2, "shortest_Å": 2.32, "mean_Å": 2.37}, "Ta": {"count": 7, "shortest_Å": 2.63, "mean_Å": 2.99}}, "charge_e": 0.97, "volume_Å³": 10.3, "moment_μB": 0.6, "cell's_moment_μB": 0.6, "moment's_size_in_each_method_μB": {"r²SCAN": 0.6, "PBEsol": 0.0, "RPBE": 0.0}}, "moving_most_across_the_top": "the guest", "at_the_end": {"neighbours": {"N": {"count": 4, "shortest_Å": 1.97, "mean_Å": 2.13}, "Si": {"count": 2, "shortest_Å": 2.44, "mean_Å": 2.46}, "Ta": {"count": 8, "shortest_Å": 2.69, "mean_Å": 3.06}}, "charge_e": 1.31, "volume_Å³": 9.0, "moment_μB": 0.0}, "jump_Å": 3.46, "neighbours_left_behind": 8, "other_atoms_that_moved_over_1_Å": ["Si 1.6"], "band": [[0.0, 0.0], [0.1, 0.72], [0.4, 1.29], [1.1, 2.32], [1.9, 1.14], [2.5, -0.72], [3.4, -1.07], [3.5, -0.32], [3.5, -0.13]], "band's_warnings": ["neb_end_point"], "other_bands'_tops_eV": ["2.54", "2.52 (unfinished)", "2.54 (unfinished)", "2.80 (unfinished)", "2.81 (unfinished)"], "moved_with_spin": false, "rise_in_the_cell's_pressure_from_start_to_top_GPa": 0.97}, "notes_on_the_results": {"doubts": ["Between its ends the band dips 0.9 eV below both, so the barrier isn't that of leaving the lowest state on the way.", "The host settled by 1.4 eV around this guest, so its cell is no longer quite the one that other guests met."]}}, {"cell": 2, "took_the_site_of_a_host_atom": "Ta", "barrier_eV": {"PBEsol": 3.25, "RPBE": 2.85}, "end_over_start_eV": {"PBEsol": 3.28, "RPBE": 2.69}, "log10_of_the_hop's_rate_per_s": {"100 °C": {"r²SCAN": -31.7, "PBEsol": -31.0, "RPBE": -25.6, "spread": 6.1}, "400 °C": {"r²SCAN": -11.6, "PBEsol": -11.2, "RPBE": -8.2, "spread": 3.4}}, "host_settled_in_another_run_by_eV": {"r²SCAN": 0.66}, "in_r²SCAN": {"start's_distance_from_the_void_Å": 2.3, "at_the_start": {"neighbours": {"N": {"count": 3, "shortest_Å": 1.95, "mean_Å": 1.99}, "Si": {"count": 2, "shortest_Å": 2.86, "mean_Å": 2.91}, "Ta": {"count": 9, "shortest_Å": 2.7, "mean_Å": 3.11}}, "charge_e": 1.26, "volume_Å³": 10.2, "moment_μB": 0.6, "cell's_moment_μB": 0.6, "moment's_size_in_each_method_μB": {"r²SCAN": 0.6, "PBEsol": 0.0, "RPBE": 0.0}}, "host_atoms_displaced_over_1_Å_at_the_start": {"N": 2, "Ta": 2}, "rise_in_the_cell's_pressure_on_insertion_GPa": 0.37, "estimated_change_at_a_relaxed_volume_eV": {"solution_energy": 0.01, "barrier": -0.03}, "at_the_top": {"neighbours": {"N": {"count": 1, "shortest_Å": 2.31, "mean_Å": 2.31}, "Si": {"count": 2, "shortest_Å": 2.44, "mean_Å": 2.45}, "Ta": {"count": 6, "shortest_Å": 2.69, "mean_Å": 2.8}}, "charge_e": 0.6, "volume_Å³": 12.3, "moment_μB": 0.7, "cell's_moment_μB": 0.7, "moment's_size_in_each_method_μB": {"r²SCAN": 0.7, "PBEsol": 0.0, "RPBE": 0.0}}, "moving_most_across_the_top": "the guest", "at_the_end": {"neighbours": {"N": {"count": 1, "shortest_Å": 2.29, "mean_Å": 2.29}, "Si": {"count": 3, "shortest_Å": 2.41, "mean_Å": 2.58}, "Ta": {"count": 7, "shortest_Å": 2.55, "mean_Å": 2.93}}, "charge_e": 0.68, "volume_Å³": 11.9, "moment_μB": 0.0}, "jump_Å": 3.97, "neighbours_left_behind": 11, "other_atoms_that_moved_over_1_Å": ["Si 2.2", "Si 1.2"], "band": [[0.0, 0.0], [0.7, 0.58], [1.6, 0.86], [1.9, 0.61], [1.9, 0.64], [2.1, 1.22], [2.6, 2.28], [3.1, 2.42], [3.3, 2.89], [3.7, 3.41], [4.0, 3.28]], "other_bands'_tops_eV": ["3.43", "3.55 (unfinished)", "3.89 (unfinished)", "4.44 (unfinished)", "7.19 (unfinished)"], "moved_with_spin": true, "rise_in_the_cell's_pressure_from_start_to_top_GPa": 1.31}}, {"cell": 3, "solution_energy_eV": {"r²SCAN": -0.53, "PBEsol": -0.77, "RPBE": -0.34}, "barrier_eV": {"r²SCAN": 0.65, "PBEsol": 0.59, "RPBE": 0.49}, "top_over_the_element_eV": {"r²SCAN": 0.11, "PBEsol": -0.17, "RPBE": 0.15}, "end_over_start_eV": {"r²SCAN": 0.32, "PBEsol": 0.4, "RPBE": 0.2}, "log10_of_the_hop's_rate_per_s": {"100 °C": {"r²SCAN": 4.1, "PBEsol": 4.9, "RPBE": 6.3, "spread": 2.2}, "400 °C": {"r²SCAN": 8.3, "PBEsol": 8.7, "RPBE": 9.5, "spread": 1.2}}, "in_r²SCAN": {"start's_distance_from_the_void_Å": 0.4, "at_the_start": {"neighbours": {"N": {"count": 3, "shortest_Å": 1.95, "mean_Å": 2.01}, "Si": {"count": 2, "shortest_Å": 2.47, "mean_Å": 2.5}, "Ta": {"count": 8, "shortest_Å": 2.55, "mean_Å": 3.0}}, "charge_e": 0.96, "volume_Å³": 9.5, "moment_μB": 0.0, "atoms_near": "N -0.70 1.22 1.35; N 0.48 -1.56 1.19; N -0.95 1.18 -1.39; Si -0.41 -1.75 -1.69; Si 2.15 1.34 -0.25; Ta -1.38 -0.83 1.98; Ta 0.82 0.46 -2.38; Ta -0.25 2.65 -0.15; Ta 2.02 -1.77 -0.33; Ta -2.55 -0.17 -1.36; Ta 1.52 -1.02 2.92; Ta -2.68 1.89 1.36; Ta 0.20 1.68 3.16"}, "host_atoms_displaced_over_1_Å_at_the_start": {}, "rise_in_the_cell's_pressure_on_insertion_GPa": 0.77, "estimated_change_at_a_relaxed_volume_eV": {"solution_energy": -0.02, "barrier": -0.02}, "at_the_top": {"neighbours": {"N": {"count": 2, "shortest_Å": 1.97, "mean_Å": 1.99}, "Si": {"count": 2, "shortest_Å": 2.44, "mean_Å": 2.49}, "Ta": {"count": 6, "shortest_Å": 2.59, "mean_Å": 2.84}}, "charge_e": 1.01, "volume_Å³": 10.1, "moment_μB": 0.6, "cell's_moment_μB": 0.5, "moment's_size_in_each_method_μB": {"r²SCAN": 0.5, "PBEsol": 0.0, "RPBE": 0.0}}, "moving_most_across_the_top": "the guest", "at_the_end": {"neighbours": {"N": {"count": 2, "shortest_Å": 2.07, "mean_Å": 2.08}, "Si": {"count": 2, "shortest_Å": 2.39, "mean_Å": 2.44}, "Ta": {"count": 10, "shortest_Å": 2.7, "mean_Å": 3.12}}, "charge_e": 0.87, "volume_Å³": 11.0, "moment_μB": 0.0}, "jump_Å": 2.34, "neighbours_left_behind": 5, "other_atoms_that_moved_over_1_Å": ["Si 1.1", "Si 1.1"], "band": [[0.0, 0.0], [0.1, 0.09], [0.3, 0.34], [0.7, 0.46], [0.9, 0.46], [1.2, 0.6], [1.8, 0.04], [1.9, 0.24], [2.3, 0.26]], "band's_warnings": ["neb_end_point"], "other_bands'_tops_eV": ["0.60", "1.00 (unfinished)", "2.06 (unfinished)"], "moved_with_spin": false, "rise_in_the_cell's_pressure_from_start_to_top_GPa": 0.45}}, {"cell": 3, "solution_energy_eV": {"r²SCAN": 0.16, "PBEsol": -0.01, "RPBE": 0.06}, "barrier_eV": {"r²SCAN": 1.21, "PBEsol": 1.3, "RPBE": 1.3}, "top_over_the_element_eV": {"r²SCAN": 1.38, "PBEsol": 1.29, "RPBE": 1.36}, "end_over_start_eV": {"r²SCAN": 0.33, "PBEsol": 0.72, "RPBE": 0.57}, "log10_of_the_hop's_rate_per_s": {"100 °C": {"r²SCAN": -3.5, "PBEsol": -4.7, "RPBE": -4.7, "spread": 1.2}, "400 °C": {"r²SCAN": 4.1, "PBEsol": 3.4, "RPBE": 3.4, "spread": 0.7}}, "in_r²SCAN": {"start's_distance_from_the_void_Å": 0.2, "at_the_start": {"neighbours": {"N": {"count": 2, "shortest_Å": 2.03, "mean_Å": 2.06}, "Si": {"count": 3, "shortest_Å": 2.42, "mean_Å": 2.51}, "Ta": {"count": 7, "shortest_Å": 2.49, "mean_Å": 2.79}}, "charge_e": 0.71, "volume_Å³": 9.9, "moment_μB": 0.0}, "host_atoms_displaced_over_1_Å_at_the_start": {}, "rise_in_the_cell's_pressure_on_insertion_GPa": 2.32, "estimated_change_at_a_relaxed_volume_eV": {"solution_energy": -0.12, "barrier": 0.03}, "at_the_top": {"neighbours": {"N": {"count": 3, "shortest_Å": 2.13, "mean_Å": 2.23}, "Si": {"count": 2, "shortest_Å": 2.41, "mean_Å": 2.47}, "Ta": {"count": 8, "shortest_Å": 2.61, "mean_Å": 2.99}}, "charge_e": 0.73, "volume_Å³": 10.8, "moment_μB": 0.9, "cell's_moment_μB": 1.1, "moment's_size_in_each_method_μB": {"r²SCAN": 0.9, "PBEsol": 0.0, "RPBE": 0.1}}, "moving_most_across_the_top": "Si, 2.4 Å from the guest", "at_the_end": {"neighbours": {"N": {"count": 1, "shortest_Å": 2.01, "mean_Å": 2.01}, "Si": {"count": 3, "shortest_Å": 2.32, "mean_Å": 2.57}, "Ta": {"count": 9, "shortest_Å": 2.54, "mean_Å": 3.05}}, "charge_e": null, "moment_μB": 0.0}, "jump_Å": 2.06, "neighbours_left_behind": 5, "other_atoms_that_moved_over_1_Å": ["Si 1.8"], "band": [[0.0, 0.0], [0.1, 0.24], [0.3, 0.73], [0.8, 1.26], [1.2, 0.97], [1.6, 0.8], [1.8, 0.78], [2.1, 0.37]], "other_bands'_tops_eV": ["1.26", "1.94 (unfinished)", "2.03 (unfinished)", "2.05 (unfinished)", "2.38 (unfinished)"], "moved_with_spin": true, "rise_in_the_cell's_pressure_from_start_to_top_GPa": -0.33}}], "run_times": ["a search for paths on the learned potential PET-MAD-S 1.6 (111 atoms): 6,712 s on 16 vCPUs (AMD EPYC).", "r²SCAN relaxations and elastic bands in our DFT code, for a guest in a void, 24 runs (111 atoms): 45 to 378 s each on one H100.", "searches for saddles and their ends with a learned potential, and not DFT, 10 runs (111 atoms): 52 to 138 s each on one shared H100.", "searches for lower electronic states, and single points in r²SCAN, PBEsol and RPBE, in our DFT code, 9 runs (110 to 111 atoms): 37 to 168 s each on one H100.", "a search for paths on the learned potential PET-MAD-S 1.6, 5 runs (111 atoms): 1,232 to 3,581 s each on 4 vCPUs (AMD EPYC, AMD EPYC 9755).", "r²SCAN relaxation of an element's crystal in our DFT code (1 atoms): 10 s on 8 vCPUs (AMD EPYC).", "PBEsol relaxation of an element's crystal in our DFT code (1 atoms): 8 s on 8 vCPUs (AMD EPYC).", "RPBE relaxation of an element's crystal in our DFT code (1 atoms): 8 s on 8 vCPUs (AMD EPYC).", "searches for lower electronic states, and single points in r²SCAN, PBEsol and RPBE, in our DFT code, 3 runs (110 atoms): 40 to 50 s each on one H200."]}